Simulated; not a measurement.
{"formula": "Mg2Ag4ZnGa2", "space_group": "C2/m", "property": "relaxed structure and formation energy", "method": {"name": "r²SCAN", "program": "dft", "known_error": "On alloys and other crystals with few anions or none in our tests, it missed measured formation enthalpies by 0.05 eV per atom and volumes by 1.5% on average. Its competing phases and elements may have used any of our builds. Put on one zero, their energies agreed within 0.13 meV per atom in nine of ten, but about one magnetic run in fifty ended in another state."}, "notes": ["The hull is built from a list of measured and predicted phases of these elements, in the same method. Most of those were relaxed by a learned potential and then loosely by DFT, which in a few left the potential's cell as it was.", "In our tests the cohesive energies of 22 transition metals missed by 0.4 eV per atom on average, and a compound carries its elements' errors in proportion.", "The states at the Fermi level are averaged over about 0.1 eV.", "A label such as Ag1 counts that element's sites, in the structure's order.", "The formation energy is relative to hcp Mg, fcc Ag, hcp Zn and α-Ga.", "Our list of phases has no other structure of this formula, so none was compared."], "structure": {"cell": {"a": 14.368, "b": 3.156, "c": 7.552, "beta": 115.26}, "sites": [["Mg", "4i", 0.1326, 0, 0.6498], ["Ag", "4i", 0.1913, 0, 0.3269], ["Ag", "4i", 0.4809, 0, 0.6892], ["Zn", "2a", 0, 0, 0], ["Ga", "4i", 0.3312, 0, 0.9923]], "relaxed_in": "r²SCAN", "before_relaxation": {"source": "a calculated one from the Alexandria database", "space_group": "C2/m", "cell": {"a": 13.921, "b": 3.383, "c": 7.397, "beta": 112.86}, "sites": [["Mg", "4i", 0.1274, 0, 0.6488], ["Ag", "4i", 0.1981, 0, 0.3265], ["Ag", "4i", 0.4748, 0, 0.6879], ["Zn", "2a", 0, 0, 0], ["Ga", "4i", 0.3294, 0, 0.9934]]}}, "values": {"formation_energy_eV_per_atom": -0.078, "energy_above_hull_meV_per_atom": 43, "cohesive_energy_eV_per_atom": 2.53, "band_gap_eV": 0.0, "states_at_fermi_level_per_eV_per_atom": 0.27, "unenhanced_sommerfeld_coefficient_mJ_per_K2_per_mol_of_atoms": 0.63, "density_g_per_cm3": 7.34, "volume_Å3_per_atom": 17.21, "magnetic_order": "none", "dimensions_of_bonding": 3, "is_polar": false, "nearest_neighbours_Å": {"Ag–Ga": 2.74, "Ag–Zn": 2.74, "Mg–Ag": 2.81}, "neighbours": {"Mg": "7 Ag at 2.81 to 2.92 Å, 3 Ga (1 at 2.92 and 2 at 2.98 Å) and 2 Mg at 3.16 Å", "Ag1": "2 Ga at 2.78 Å, 1 Zn at 2.80 Å, 6 Ag (2 at 2.89, 2 at 2.90 and 2 at 3.16 Å) and 3 Mg (1 at 2.90 and 2 at 2.92 Å) [anticuboctahedron]", "Ag2": "2 Zn at 2.74 Å, 1 Ga at 2.74 Å, 4 Mg (2 at 2.81 and 2 at 2.85 Å) and 5 Ag (2 at 2.89, 1 at 3.13 and 2 at 3.16 Å) [anticuboctahedron]", "Zn": "6 Ag (4 at 2.74 and 2 at 2.80 Å), 4 Ga at 2.87 Å and 2 Zn at 3.16 Å [cuboctahedron]", "Ga": "3 Ag (1 at 2.74 and 2 at 2.78 Å), 4 Ga (2 at 2.86 and 2 at 3.16 Å), 2 Zn at 2.87 Å and 3 Mg (1 at 2.92 and 2 at 2.98 Å) [cuboctahedron]"}, "shortest_distances_of_other_pairs_Å": {"Mg–Zn": 3.86}, "lowest_mixture_of_other_formulas": [{"formula": "MgAg3", "space_group": "Cmcm", "share_of_atoms": 0.48, "formation_energy_eV_per_atom": -0.13, "structure_is_by_analogy": true}, {"formula": "Mg2Ga5", "space_group": "I4/mmm", "share_of_atoms": 0.311, "formation_energy_eV_per_atom": -0.137, "structure_is_from": "the Materials Project"}, {"formula": "Ag6Zn7", "space_group": "R-3m", "share_of_atoms": 0.169, "formation_energy_eV_per_atom": -0.052, "structure_is_from": "Alexandria"}, {"formula": "Mg2AgZn3", "space_group": "R-3m", "share_of_atoms": 0.04, "formation_energy_eV_per_atom": -0.176, "structure_is_from": "Alexandria"}], "energy_above_that_mixture_meV_per_atom": 43}, "notes_on_the_results": {"notes": ["DFT reaches this structure both by itself and after a learned potential has taken the relaxation's first steps. No distortion of lower symmetry was looked for, except any that an order of spins or orbitals brings, so the crystal may be unstable against one.", "No lower state came from starting with parallel or opposed spins."]}, "run_times": {"relaxation_and_ground_state": ["The learned potential PET-MAD, first guess at the structure, which DFT may not use (9 atoms): 18 s on 4 vCPUs (AMD EPYC).", "r²SCAN single point, 6 runs (9 atoms): from 9 s (240 k-points, light settings) to 12 s (60 k-points, spin-polarised) on 4 vCPUs (AMD EPYC), summing to 64 s.", "r²SCAN single point, 12 runs: from 7 s (9 atoms, 225 k-points, spin-polarised, light settings) to 29 s (18 atoms, 120 k-points, spin-polarised, light settings) on 16 vCPUs (AMD EPYC), summing to 2.8 min.", "r²SCAN relaxation, 5 runs (9 atoms): from 8 s (108 k-points, 5 steps) to 30 s (648 k-points, 9 steps) on 16 vCPUs (AMD EPYC), summing to 91 s.", "r²SCAN single point with band energies (9 atoms, 405 k-points, bands at 386 k-points): 13 s on 16 vCPUs (AMD EPYC).", "Together these used 78 vCPU-minutes."]}}